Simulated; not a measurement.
{"formula": "Mg2VO3(PO4)", "space_group": "Cm", "property": "band gap", "method": {"name": "HSE06, without phonons or spin–orbit coupling, but for the values that name the coupling", "program": "dft"}, "notes": ["Coordinates of k are in the reciprocal axes of the conventional cell."], "structure": {"cell": {"a": 6.391, "b": 8.445, "c": 4.736, "beta": 103.15}, "sites": [["Mg", "4b", 0, 0.1893, 0], ["V", "2a", 0.2606, 0, 0.5975], ["P", "2a", 0.7276, 0, 0.4051], ["O", "2a", 0.1166, 0, 0.2489], ["O", "2a", 0.5243, 0, 0.5332], ["O", "2a", 0.9124, 0, 0.6813], ["O", "4b", 0.227, 0.3504, 0.2229], ["O", "4b", 0.2613, 0.169, 0.7904]], "relaxed_in": "r²SCAN", "starting_structure": "a calculated one from the Open Quantum Materials Database"}, "values": {"band_gap_eV": 4.66, "gap_type": "direct", "valence_top_at": "Γ", "conduction_bottom_at": "Γ", "least_direct_gap_eV": 4.66, "band_gap_with_spin_orbit_eV": 4.66}, "ground_state": {"method": "r²SCAN", "program": "dft", "energy_above_hull_meV_per_atom": 8, "band_gap_eV": 3.39, "magnetic_order": "none"}, "notes_on_the_results": {"notes": ["The conduction bands are as low at a point near k = (0.2, 0, −0.1), to within 0.01 eV.", "Spin–orbit coupling doesn't change the gap in r²SCAN on this structure, and so is taken not to change HSE06's."], "on_the_method": {"known_error": "In our tests on 35 oxides of early transition metals to which it gave over 4 eV, HSE06's gap was always wider than the measured one, mostly an edge of absorption, by 1.0 eV on average."}}, "run_times": {"this_property": ["HSE06 single point with band energies (11 atoms, 48 k-points, bands at 5 k-points): 18 s on 16 vCPUs (AMD EPYC).", "r²SCAN+SOC single point with band energies (11 atoms, 80 k-points, with a search for the band edges over many further k-points): 18 s on 16 vCPUs (AMD EPYC).", "Together these used 9.6 vCPU-minutes.", "Of these, the runs added for a study of the band edges with spin–orbit coupling (methods run: r²SCAN+SOC) used 4.8 vCPU-minutes.", "A calculation may also rest on runs that weren't added for it."]}}